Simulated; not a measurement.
{"formula": "Cu2In2Te3S", "space_group": "C2", "property": "relaxed structure and formation energy", "method": {"name": "r²SCAN+rVV10", "program": "dft", "known_error": "On compounds with a large volume per atom in our tests, it missed measured formation enthalpies by 0.06 eV per atom and volumes by 1.7% on average. Its competing phases and elements may have used one too. Put on one zero, their energies agreed within 0.13 meV per atom in nine of ten, but about one magnetic run in fifty ended in another state."}, "notes": ["A learned potential took the relaxation's first steps, and DFT finished it. No distortion of lower symmetry was looked for, except any that an order of spins or orbitals brings, so the crystal may be unstable against one.", "The values with spin–orbit coupling rest on a further run, with no atom moved. All the others leave it out.", "The hull is built from a list of measured and predicted phases of these elements, in the same method. Most of those were relaxed by a learned potential and then loosely by DFT, which in a few left the potential's cell as it was.", "In our tests the cohesive energies of 22 transition metals missed by 0.4 eV per atom on average, and a compound carries its elements' errors in proportion.", "A label such as Te1 counts that element's sites, in the structure's order.", "The formation energy is relative to fcc Cu, fcc In, trigonal Te and orthorhombic S₈.", "Our list of phases has no other structure of this formula, so none was compared.", "r²SCAN+rVV10 puts Cu's and Ag's filled d levels too high, so such a compound's gap is typically 0.6 to 1.1 eV too narrow, and can close.", "With spin–orbit coupling a gap in r²SCAN+rVV10 is usually too narrow, so it needn't be nearer the real one than the gap without."], "caution": "Some of these results are doubtful; see the notes after them.", "values": {"formation_energy_eV_per_atom": -0.388, "energy_above_hull_meV_per_atom": 20, "cohesive_energy_eV_per_atom": 3.41, "band_gap_eV": 0.43, "gap_is_direct": true, "least_direct_gap_eV": 0.43, "density_g_per_cm3": 5.86, "volume_Å3_per_atom": 27.35, "magnetic_order": "none", "formation_energy_with_spin_orbit_eV_per_atom": -0.383, "band_gap_with_spin_orbit_eV": 0.31, "least_direct_gap_with_spin_orbit_eV": 0.31, "dimensions_of_bonding": 3, "is_polar": true, "nearest_neighbours_Å": {"Cu–S": 2.27, "In–S": 2.54, "Cu–Te": 2.57}, "neighbours": {"Cu": "1 S at 2.27 Å and 3 Te (1 at 2.57, 1 at 2.58 and 1 at 2.60 Å) [CuSTe₃ tetrahedron, angles 100 to 118°]", "In": "1 S at 2.54 Å and 3 Te (1 at 2.78, 1 at 2.79 and 1 at 2.82 Å) [InSTe₃ tetrahedron, angles 104 to 114°]", "Te1": "2 Cu at 2.60 Å and 2 In at 2.82 Å", "Te2": "2 Cu at 2.57 and 2.58 Å and 2 In at 2.78 and 2.79 Å", "S": "2 Cu at 2.27 Å (115° apart) and 2 In at 2.54 Å"}, "shortest_distances_of_other_pairs_Å": {"Cu–Cu": 3.82, "Cu–In": 3.9}, "lowest_mixture_of_other_formulas": [{"formula": "CuInTe2", "space_group": "I-42d", "share_of_atoms": 0.75, "formation_energy_eV_per_atom": -0.333, "structure_is_from": "the Materials Project"}, {"formula": "CuInS2", "space_group": "I-42d", "share_of_atoms": 0.25, "formation_energy_eV_per_atom": -0.633, "structure_is_from": "the Materials Project"}], "energy_above_that_mixture_meV_per_atom": 20}, "structure": {"cell": {"a": 13.473, "b": 6.014, "c": 6.04, "beta": 116.6}, "sites": [["Cu", "4c", 0.1131, 0, 0.8351], ["In", "4c", 0.1203, 0.4564, 0.3844], ["Te", "2a", 0, 0.759, 0], ["Te", "4c", 0.2492, 0.7257, 0.7884], ["S", "2b", 0, 0.2036, 0.5]], "relaxed_in": "r²SCAN+rVV10", "before_relaxation": {"source": "a calculated one from the Open Quantum Materials Database", "space_group": "C2", "cell": {"a": 13.633, "b": 6.088, "c": 6.111, "beta": 116.42}, "sites": [["Cu", "4c", 0.1136, 0, 0.8376], ["In", "4c", 0.1199, 0.456, 0.3858], ["Te", "2a", 0, 0.758, 0], ["Te", "4c", 0.2493, 0.7263, 0.7889], ["S", "2b", 0, 0.1995, 0.5]]}}, "notes_on_the_results": {"notes": ["With a gap as narrow as this crystal's, r²SCAN+rVV10 can put the wrong valley lowest, as it does in Ge.", "Through its 3 Te and 1 S, Cu shares corners with 4 Cu (Cu–S/Te–Cu 112 to 120°) and 8 In. Through its 3 Te and 1 S, In shares corners with 8 Cu and 4 In (In–S/Te–In 100 to 106°).", "No moments survive from a start with parallel spins.", "The band gap is direct, at Γ.", "Spin–orbit coupling changes the gap by at most a third, and on average narrows the direct gaps by under a third of the least one, so the bands are taken not to be inverted by it."]}, "run_times": {"relaxation_and_ground_state": ["The learned potential PET-MAD, first guess at the structure, which DFT may not use (8 atoms): 15 s on 4 vCPUs (Intel Xeon).", "r²SCAN+rVV10 single point, 4 runs (8 atoms): from 6 s (48 k-points) to 35 s (200 k-points) on 4 vCPUs, summing to 82 s.", "r²SCAN+rVV10 relaxation (8 atoms, 75 k-points, 5 steps): 20 s on 4 vCPUs (AMD EPYC 9R45).", "r²SCAN+rVV10 single point with band energies, 2 runs (8 atoms, 96 k-points): 11 s (bands at 5 k-points) and 61 s (bands at 194 k-points) on 4 vCPUs.", "r²SCAN+rVV10+SOC single point with band energies, 2 runs (8 atoms, 48 k-points): 63 s (with a search for the band edges over many further k-points) and 75 s (bands at 11 k-points) on 4 vCPUs (Intel Xeon).", "Together these used 22 vCPU-minutes."]}}